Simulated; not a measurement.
{"formula": "Y3Ga5O12", "space_group": "Ia-3d", "property": "sound speeds, the Debye temperature, and rough estimates of the thermal conductivity", "method": {"name": "Christoffel's equation for sound, starting from the crystal as relaxed in SCAN", "program": "VASP 6.6.1", "in_general": "The elastic constants, from strained cells in the ground state's own method, give the speeds and the Debye temperature. Cahill's model gives the conductivity of a glass, and Slack's formula a rough one for the crystal, with no scattering calculated and the anharmonicity guessed from Poisson's ratio. In our test on 51 measured crystals, with r²SCAN's elastic constants, Slack's was typically off by a factor of 2.6, either way. The ground state's own program gives the stresses. Our own scripts fit the elastic constants to them, and apply the published formulas."}, "structure": {"cell": {"a": 12.277}, "sites": [["Y", "24c", 0.125, 0, 0.25], ["Ga", "16a", 0, 0, 0], ["Ga", "24d", 0.375, 0, 0.25], ["O", "96h", 0.0275, 0.0555, 0.65]], "relaxed_in": "SCAN", "starting_structure": "a measured one from the Crystallography Open Database"}, "values": {"longitudinal_sound_speed_of_a_polycrystal_in_km/s": null, "shear_sound_speed_of_a_polycrystal_in_km/s": null, "Debye_mean_of_the_sound_speeds_in_km/s": null, "highest_sound_speed_in_any_direction_in_km/s": null, "lowest_sound_speed_in_any_direction_in_km/s": null, "acoustic_impedance_of_a_polycrystal_in_MRayl": null, "Debye_temperature_from_the_elastic_constants_in_K": null, "least_lattice_thermal_conductivity_at_300_K_by_Cahill's_model_in_W/(m_K)": null, "lattice_thermal_conductivity_at_300_K_by_Slack's_formula_in_W/(m_K)": null}, "notes_on_the_results": {"notes": ["Sound, from the elastic constants by VASP's SCAN: not settled, since a strained cell's calculation failed."]}, "run_times": {"this_calculation": ["The learned potential PET-OMat, finite-difference Hessian to precondition DFT's relaxation (80 atoms): 24 s on 4 vCPUs (AMD EPYC).", "VASP, SCAN relaxation in a fixed cell for the elastic constants, unfinished (80 atoms, 3×3×3 k-mesh): 5.0 h on 32 vCPUs (AMD EPYC).", "Together these used 160 vCPU-hours."]}}